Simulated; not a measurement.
{"material": "BiScO₃/KSbO₃ on La₀.₅Bi₀.₅Al₀.₂₅Lu₀.₇₅O₃(001)", "family": "junctions of perovskite oxides", "design": {"substrate": "La0.5Bi0.5Al0.25Lu0.75O3", "face": "001", "first": "BiScO3", "second": "KSbO3"}, "method": "PAW at 520 eV. Each layer is relaxed in r²SCAN as a strained bulk crystal. Its band edges are those of a dielectric-dependent hybrid, which is PBE0 with its share of exact exchange set once to the inverse of the layer's electronic permittivity in r²SCAN. r²SCAN adds the shifts from a finer k-mesh and from spin–orbit coupling. The potentials at the atoms of an r²SCAN superlattice line up the two layers, whose middles are held while the interfaces relax, and the barriers are the mean of its two interfaces'.", "check_against_measurements": {"summary": "The barrier for holes was compared with five measured junctions (Schafranek et al., 2011; Treske et al., 2015; Baniecki et al., 2017; Kim et al., 2019; Hoffmann et al., 2026), which are too few for a verdict. Two of the five are photoemission values that their authors think 0.3 and 0.4 eV too small, and two more junctions were left out since laboratories disagree. Its mean error was 0.58 eV in a value, more than the measured values' mean size of 0.34 eV, and 0.43 eV in a change between two junctions, which beats predicting no change (0.73 eV) only through one of the five. Two barriers calculated as 1.1 eV were measured as 0.16 and 0.30 eV, and one calculated as −0.54 eV as 0.15 eV. HSE06, which hadn't been chosen beforehand, did better on the same five, with 0.37 eV in a value and 0.16 eV in a change. The barrier for electrons did worse than predicting no change, with a mean error of 1.2 eV on six junctions, whose values were derived from valence offsets and gaps, or from tunnelling fits that their authors call underestimates (Kim et al., 2017 and 2019; Cho et al., 2021). Alloys and the gaps are unchecked.", "properties": {"barrier for holes": {"bar": "missed, with too few cases, an error in a change of 0.43 eV, against a bar of 0.35 and 0.73 for predicting no change, and an error in a value of 0.58 eV, against a bar of 0.17", "least_change_taken_as_resolved": "0.75 eV"}}, "failed": {"barrier for electrons": "an error in a change of 0.83 eV, against a bar of 0.13 and 0.27 for predicting no change"}}, "no_result": "A layer has next to no gap in r²SCAN, so it has no permittivity to set the hybrid by.", "run_times": ["r²SCAN relaxation of a strained layer in the DFT code, 4 runs (20 atoms): 32 to 77 s each on 16 vCPUs (Intel Xeon).", "r²SCAN bands and permittivity of a strained layer in the DFT code (20 atoms): 94 s on 16 vCPUs (Intel Xeon).", "r²SCAN bands and permittivity of a strained layer in the DFT code, with no result: 13 s on 16 vCPUs (Intel Xeon).", "r²SCAN relaxation of the superlattice (120 atoms): 616 s on 16 vCPUs (Intel Xeon)."]}